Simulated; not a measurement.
{"formula": "Y2ScZrO", "space_group": "P4/mmm", "property": "orbital make-up of the electronic states", "method": {"name": "r²SCAN, with Löwdin's projections of the states", "program": "our DFT code", "known_error": "In our tests on 61 crystals, our DFT code and VASP agreed within 0.05 eV on a centre and 1 point on a share nine times in ten, but another choice of orbitals often changes a share by 10 to 60% of itself, and typically moves a centre by 0.1 eV, or by 0.3 for an early metal's d and 0.7 for a metal's p."}, "notes": ["Our DFT code projects the states on free atoms' orbitals, made orthogonal by Löwdin's method, and our own script averages over energy, so counts and shares are approximate.", "A shell's centre is the mean energy of the middle 80% of its filled states, over all its element's atoms, and its marks are the means around their 10% and 90% points. Its count includes its share of the bonds, so a formally empty shell has one too.", "What a shell has below the lowest energy that is counted, as in the 2s bands of N, O and F, is left out, so its count can be short.", "Energies are from the Fermi level, and states are counted down to −12 eV. A shell may have gaps between its marks, so its centre is a mean and needn't be a level. Weight in a distant band can pull a mark far out, and the centre too.", "Densities of states are of both spins, and are converged to about 5%, except beside narrow peaks and in dips. Those at the Fermi level are averaged over about 0.1 eV, so beside a steep edge they take in its tail.", "The rest of the states lies in shells that aren't named, such as most elements' outer s, or in no orbital, as between the atoms. Most metals' empty p shells aren't projected on, so their neighbours' counts and shares take in part of that weight.", "The d shells of Y and Sc are wide enough to take in part of the neighbours' states, so their weight in the filled states and at the Fermi level can be too high."], "caution": "The crystal's structure or ground state is in some doubt; see the notes after the results.", "values": {"filled_shells": {"Y 4d": {"electrons_per_atom": 2.2, "centre_eV": -1.28, "lower_mark_eV": -4.7, "upper_mark_eV": -0.3}, "Sc 3d": {"electrons_per_atom": 1.6, "centre_eV": -0.79, "lower_mark_eV": -1.8, "upper_mark_eV": -0.2}, "Zr 4d": {"electrons_per_atom": 2.9, "centre_eV": -1.41, "lower_mark_eV": -5.6, "upper_mark_eV": -0.3}, "O 2p": {"electrons_per_atom": 4.9, "centre_eV": -6.13, "lower_mark_eV": -6.9, "upper_mark_eV": -5.3}}, "states_at_the_fermi_level_per_eV_per_atom": 0.68, "mean_states_per_eV_per_atom_in_ranges_from_the_fermi_level": {"−1.5 to 0 eV": 0.93, "−0.3 to 0 eV": 0.91, "0 to 0.3 eV": 0.76, "0 to 1.5 eV": 0.92}, "shares_at_the_fermi_level_percent": {"Y 4d": 34, "Zr 4d": 27, "Sc 3d": 25, "O 2p": 1, "the rest": 13}, "states_at_the_fermi_level_per_eV_per_atom_of_its_element": {"Y 4d": 0.58, "Sc 3d": 0.84, "Zr 4d": 0.91, "O 2p": 0.04}}, "structure": {"cell": {"a": 4.917, "c": 4.466}, "sites": [["Y", "2e", 0, 0.5, 0.5], ["Sc", "1a", 0, 0, 0], ["Zr", "1c", 0.5, 0.5, 0], ["O", "1d", 0.5, 0.5, 0.5]], "relaxed_in": "r²SCAN", "starting_structure": "a calculated one from the Alexandria database"}, "ground_state": {"method": "r²SCAN", "program": "our DFT code", "energy_above_hull_meV_per_atom": 143, "magnetic_order": "antiferromagnetic", "kind_of_order_is_decided_in_this_method": false}, "notes_on_the_results": {"notes": ["Within 1.5 eV of the Fermi level the density of states, per eV and atom and averaged over about 0.1 eV, is highest (1.31) at +0.45 eV. Within 1.5 eV of the Fermi level it is lowest (0.49) at −1.40 eV.", "The remaining notes are on the crystal's structure and ground state.", "The magnetic order is undecided, since the lowest states are too close to rank with confidence. Only some starts reach its moments, and DFT often gives such a metal moments that the real one lacks, so this one's may not be real."]}, "run_times": {"this_property": ["Our DFT code, r²SCAN single point with density of states (10 atoms, 200 k-points, 1,500-point k-mesh for the density of states, spin-polarised): 40 s on 16 vCPUs (Intel Xeon)."]}}